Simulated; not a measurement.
{"formula": "InSb(P2O7)2", "space_group": "Pna2_1", "property": "elastic stiffness", "method": {"name": "r²SCAN, from the stresses under strains of about 1% with the atoms relaxed, at 0 K", "program": "dft", "known_error": "In our tests of r²SCAN on semiconductors and insulators without moments, the bulk modulus was typically 6% from the measured one (167 crystals), and the shear modulus 4%, mostly too high (57)."}, "notes": ["The constants are the independent ones, in Voigt's notation, with x along a and y in the plane of a and b.", "The first three moduli are a polycrystal's, as Hill's means of Reuss's and Voigt's bounds, and they give the sound speeds and the Debye temperature. The hydrostatic bulk modulus is a single crystal's, in the limit of zero pressure. The minimum conductivity is Cahill's estimate of what vibrations alone would carry in the same solid fully disordered, at high temperature, and isn't the crystal's.", "An elastically stable crystal can still have unstable vibrations.", "The values leave out spin–orbit coupling.", "The remaining notes are on the crystal's structure and ground state.", "The gap in r²SCAN is typically 20 to 30% too narrow, by our tests."], "structure": {"cell": {"a": 7.955, "b": 16.154, "c": 7.999}, "sites": [["In", "4a", 0.0167, 0.1261, -0.0008], ["Sb", "4a", 0.0191, 0.3773, 0.5012], ["P", "4a", 0.0885, 0.5672, 0.6245], ["P", "4a", 0.0962, 0.8136, 0.897], ["P", "4a", 0.1064, 0.3294, 0.8858], ["P", "4a", 0.1252, 0.0753, 0.5965], ["O", "4a", 0.0053, 0.3216, 0.7183], ["O", "4a", 0.0206, 0.4101, 0.9675], ["O", "4a", 0.0194, 0.0042, 0.5418], ["O", "4a", 0.0346, 0.4244, 0.2741], ["O", "4a", 0.0547, 0.1586, 0.5108], ["O", "4a", 0.068, 0.2559, 0.9926], ["O", "4a", 0.0742, 0.7194, 0.8857], ["O", "4a", 0.1006, 0.855, 0.7317], ["O", "4a", 0.1279, 0.4746, 0.5991], ["O", "4a", 0.1428, 0.094, 0.7788], ["O", "4a", 0.1972, 0.567, 0.0174], ["O", "4a", 0.2126, 0.8519, 0.3611], ["O", "4a", 0.2433, 0.3297, 0.496], ["O", "4a", 0.2461, 0.6163, 0.637]], "relaxed_in": "r²SCAN", "starting_structure": "a calculated one from the Materials Project"}, "values": {"bulk_modulus_GPa": 63.6, "shear_modulus_GPa": 50.5, "young_modulus_GPa": 120, "poisson_ratio": 0.19, "elastically_stable": true, "elastic_constants_GPa": {"C11": 131, "C12": 21.2, "C13": 22.2, "C22": 167, "C23": 22.2, "C33": 146, "C44": 44.8, "C55": 45.9, "C66": 40.4}, "density_g_per_cm3": 3.78, "hydrostatic_bulk_modulus_GPa": 63.3, "bulk_modulus_bounds_GPa": [63.3, 63.9], "shear_modulus_bounds_GPa": [49.6, 51.5], "universal_anisotropy_index": 0.2, "bulk_over_shear_modulus": 1.26, "young_moduli_along_x_y_z_GPa": [126, 161, 140], "linear_compressibilities_along_x_y_z_per_TPa": [6.01, 4.52, 5.25], "longitudinal_sound_speed_km_per_s": 5.89, "transverse_sound_speed_km_per_s": 3.66, "mean_sound_speed_km_per_s": 4.03, "debye_temperature_K": 512, "minimum_lattice_thermal_conductivity_W_per_m_K": 1.3}, "ground_state": {"method": "r²SCAN", "program": "dft", "energy_above_hull_meV_per_atom": 0, "magnetic_order": "none"}, "run_times": {"this_property": ["r²SCAN relaxation in a fixed cell for the elastic constants, 6 runs (80 atoms, 18 k-points): from 73 s to 4.1 min (both of those: 6 steps) on 16 vCPUs, summing to 13 min.", "r²SCAN relaxation in a fixed cell for the elastic constants (80 atoms, 18 k-points, 4 steps): 2.8 min on 4 vCPUs (Intel Xeon 6975P-C).", "Together these used 3.6 vCPU-hours."]}}